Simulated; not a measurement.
{"formula": "Ti5Pd4Pt", "space_group": "P4/mmm", "property": "plasma frequency and Fermi velocity", "method": {"name": "r²SCAN", "program": "The DFT code and BoltzTraP2 26.3.1", "known_error": "In our tests on 28 metals, its plasma frequencies missed the measured ones by 13% in the median and were mostly too high, most of all in the magnets Fe and FeSn, at 1.7 and 2.6 times the measured."}, "notes": ["The sums over the Fermi surface are at 300 K, without spin–orbit coupling. The plasma frequency is Drude's, unscreened. All electrons are taken to have one mean free path λ, which isn't calculated. Correlations that make electrons heavier are left out.", "These are the figures of the magnetic order that is given, and can change much with that order.", "The remaining notes are on the crystal's structure and ground state.", "r²SCAN can give a metal moments that are too large, or that the real one lacks, and can choose the wrong order."], "caution": "Some of these results are doubtful; see the notes after them.", "values": {"plasma_frequency_eV": 4.62, "rms_fermi_velocity_1e5_m_per_s": 4.06, "resistivity_times_mean_free_path_1e-16_ohm_m2": 9.82, "lowest_plasma_frequency_eV": 4.49, "highest_plasma_frequency_eV": 4.68, "resistivity_times_mean_free_path_along_best_axis_1e-16_ohm_m2": 9.45, "resistivity_times_mean_free_path_along_worst_axis_1e-16_ohm_m2": 10.7}, "structure": {"cell": {"a": 2.828, "c": 19.285}, "sites": [["Ti", "1a", 0, 0, 0], ["Ti", "2g", 0, 0, 0.1998], ["Ti", "2g", 0, 0, 0.4006], ["Pd", "2h", 0.5, 0.5, 0.1002], ["Pd", "2h", 0.5, 0.5, 0.2995], ["Pt", "1d", 0.5, 0.5, 0.5]], "relaxed_in": "r²SCAN", "starting_structure": "a calculated one from the Alexandria database"}, "ground_state": {"method": "r²SCAN", "program": "dft", "energy_above_hull_meV_per_atom": 32, "magnetic_order": "antiferromagnetic", "kind_of_order_is_decided_in_this_method": false}, "notes_on_the_results": {"notes": ["The plasma frequency is 4.68 eV in the ab plane and 4.49 along c, with a root mean square of 4.62. On their own k-mesh, these sums have 0.76 states per eV and atom at the Fermi level.", "The resistivity times λ is 9.45 × 10⁻¹⁶ Ω m² in the ab plane and 10.7 along c, with a harmonic mean of 9.82.", "A check of the slopes at some points suggests that the interpolation makes the plasma frequency about 4% too low.", "The remaining notes are on the crystal's structure and ground state.", "The magnetic order is undecided, since the lowest states are too close to rank with confidence."]}, "run_times": {"this_property": ["r²SCAN single point with band energies, 67 runs (20 atoms, 288 k-points, spin-polarised): from 42 s (bands at 270 k-points) to 2.2 min (bands at 271 k-points) on 16 vCPUs (AMD EPYC), summing to 87 min.", "BoltzTraP2, band interpolation and Boltzmann transport, 5 runs (20 atoms, 42 bands): from 8 s (45 irreducible k-points) to 39 s (1,300 irreducible k-points) on 4 vCPUs (AMD EPYC), summing to 89 s.", "BoltzTraP2, band interpolation and Boltzmann transport, 2 runs (20 atoms, 42 bands): 87 s (3,267 irreducible k-points) and 8.9 min (8,648 irreducible k-points) on 32 vCPUs (AMD EPYC).", "Together these used 29 vCPU-hours."]}}